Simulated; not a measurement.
{"formula": "La2Cu3Ge", "space_group": "Fmmm", "property": "optical response and colour of a metal", "method": {"name": "r²SCAN", "program": "dft", "known_error": "In our tests on 21 metals, its reflectance near 633 nm missed the measured one by 4 percentage points in the median, but by 19 to 28 in copper, TiN and AuAl₂, and in an earlier test by 38 in VN."}, "notes": ["The spectrum is that of independent particles, without local fields or spin–orbit coupling. The free electrons' damping isn't calculated, but taken as 0.1 eV. The transitions between bands are smeared by 0.1 eV, and their lifetimes, which would smooth peaks and dips, are left out.", "A reflectance is a flat surface's at normal incidence, and the colour is that of its mirror reflection in daylight. They and ε are means over polarisations. The film is free-standing and has that mean ε, and the sunlight is AM1.5G. The sphere is far smaller than the wavelength, and a value for a range is a mean over photon energy.", "r²SCAN puts the filled d bands of Cu too high, so any transitions from them begin too low, in a true metal by some tenths of an eV. r²SCAN misplaces the f levels of La, so the transitions from or to them are unreliable.", "The lowest plasmon is taken as the first energy at which ε₁ rises through zero with an ε₂ under 2, or under 5 if that zero is sharp. The strongest peak of energy loss can lie far higher. Over 8 eV ε₁ often grazes zero, so the plasmon can be many eV wide, and another zero could have counted. Its energy hasn't been tested against measurement."], "structure": {"cell": {"a": 8.022, "b": 8.666, "c": 14.849}, "sites": [["La", "8f", 0.25, 0.25, 0.25], ["La", "8g", 0.2372, 0, 0], ["Cu", "8i", 0, 0, 0.1678], ["Cu", "16m", 0, 0.2484, 0.4162], ["Ge", "8i", 0, 0, 0.3355]], "relaxed_in": "r²SCAN", "starting_structure": "a calculated one from the Alexandria database"}, "values": {"unscreened_plasma_energy_of_free_electrons_eV": 2.9, "least_unscreened_plasma_energy_over_polarisations_eV": 2.47, "polarisation_of_plasmon_and_onset": "along b", "lowest_plasmon_eV": 12.23, "interband_onset_eV": null, "reflectance_percent": {"450 nm": 42, "550 nm": 53, "633 nm": 58, "650 nm": 58}, "permittivity_at_633_nm": {"ε1": -5.6, "ε2": 16}, "interband_ε2": {"0.5 eV": 66, "0.75 eV": 57, "1 eV": 40, "1.25 eV": 25, "1.5 eV": 18, "2 eV": 15, "3 eV": 9.0, "5 eV": 7.9}, "plasmonic_quality_−ε1/ε2_at_633_nm": 0.35, "colour_CIELAB": {"L*": 78, "a*": 3, "b*": 11, "C*": 12}, "sunlight_absorbed_by_an_opaque_piece_percent": 42, "daylight_through_a_10_nm_film_percent": 36, "width_of_hyperbolic_range_eV": 0.0, "absorption_of_a_small_sphere_in_water_um2_per_um3": {"400 to 700 nm": 23, "700 to 1350 nm": 6.0}, "mean_interband_ε2_from_800_to_2500_nm": 40}, "ground_state": {"method": "r²SCAN", "program": "dft", "energy_above_hull_meV_per_atom": 45, "magnetic_order": "none"}, "notes_on_the_results": {"notes": ["The free electrons' plasma energy is 2.90 eV (2.5 along a, 3.4 along b and 2.8 along c). The plasmon is given for light polarised along b, where the crystal conducts best. That polarisation's ε₁ first rises through zero at 3.85 eV, but with an ε₂ of 6.5 that is too damped to count as a plasmon. The lowest zero that is sharp, or has little loss, is the plasmon at 12.23 eV.", "For light polarised along b, the ε₂ of the transitions between bands is already over 1 at 0.3 eV, the lowest energy that is looked at, so no onset is given. A clear window, in which it stays under 1 just above the plasmon, is looked for only where the plasmon lies under 5 eV.", "At 633 nm, depending on the polarisation, it reflects 63% along a, 55% along b and 56% along c, a contrast of 8 points.", "The absorption of a small sphere of it in water has no strong, clear peak between 0.5 and 5 eV, but rises to 57 μm² per μm³ by 5 eV. The sphere's plasmon needs ε₁ near −3.5 and a small ε₂.", "From 2.48 eV to 3.85 eV, ε₁ is negative for one polarisation and positive for another, and that is the widest of several such stretches. But to count as hyperbolic it has to be larger in size than ε₂ in both, and no such range is 0.05 eV wide. Within that stretch it comes nearest at 3.12 eV, where ε is 3.4 + 9.2i along a, −2.4 + 7.9i along b and −2.8 + 8.2i along c."]}, "run_times": {"this_property": ["r²SCAN single point with independent-particle optics (12 atoms, 243 k-points, 216 bands, k·p interpolation between the k-points): 4.9 min on 4 vCPUs (Intel Xeon)."]}}